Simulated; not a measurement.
{"formula": "Ir3Se8", "space_group": "R-3", "property": "surface energy and work function", "of": {"face": "(1 0 -1 1)", "terminations": ["2 Se, with 2 Ir at 0.73 Å beneath it as cut", "2 Se, with Ir at 0.71 Å beneath it as cut"]}, "method": {"name": "r²SCAN on a slab", "program": "dft", "known_error": "In our r²SCAN tests, work functions were 0.2 eV too low on average and up to 0.7 (37 faces of 16 crystals), and five elements' mean surface energies within 21% of measurement; compounds' are untested."}, "notes": ["The surface stress is rough: in our test on one face of a metal, it went from 0.8 to 1.9 N/m with the mesh and the thickness.", "The cut breaks 8.3 Ir–Se (2.49 to 2.51 Å) bonds per nm², for the two new faces together.", "The slab's two sides differ, so its energy and stress are their means, and any pair of numbers is in the order of the terminations.", "The slab is bare and stoichiometric. A learned potential (PET-OMat) chose its cut and starting positions, from which r²SCAN relaxed it, with its middle held. A reconstruction may have been missed, and no other thickness was tried.", "The values leave out spin–orbit coupling."], "values": {"mean_surface_energy_J_per_m2": 0.77, "work_function_eV": [4.67, 5.36], "mean_tensile_surface_stress_averaged_over_directions_N_per_m": 1.2, "outer_atoms_move_out_from_slab_middle_A": [{"Se": 0.04}, {"Se": 0.03}]}, "structure": {"cell": {"a": 8.519, "c": 10.394}, "sites": [["Ir", "9d", 0.5, 0, 0.5], ["Se", "6c", 0, 0, 0.1264], ["Se", "18f", 0.0101, 0.2571, 0.3733]], "relaxed_in": "r²SCAN", "starting_structure": "a calculated one from the Materials Project", "slab": {"atoms": 22, "thickness_A": 12.0, "surface_cell": {"a": 6.02, "b": 6.02, "gamma": 90.1}}}, "ground_state": {"method": "r²SCAN", "program": "dft", "energy_above_hull_meV_per_atom": 0, "magnetic_order": "none"}, "notes_on_the_results": {"notes": ["Another cut of this face gives 0.79 J/m², as the mean of its two sides."]}, "run_times": {"this_property": ["The learned potential PET-OMat, first guess at the structure, which DFT may not use (11 atoms): 9 s on 4 vCPUs (Intel Xeon).", "The learned potential PET-OMat, screening and relaxations of candidate slabs, 4 runs (at most 112 atoms): from 49 s (1 face) to 5.8 min (12 faces) on 16 vCPUs (AMD EPYC), summing to 9.8 min.", "r²SCAN relaxation in a fixed cell, 5 runs (cell with vacuum): from 60 s (22 atoms, 36 k-points, 6 steps) to 6.5 min (66 atoms, 18 k-points, 13 steps) on 16 vCPUs, summing to 14 min.", "r²SCAN single point, 10 runs: from 23 s (11 atoms, 891 k-points) to 4.8 min (33 atoms, 63 k-points, cell with vacuum) on 16 vCPUs, summing to 18 min.", "Together these used 11 vCPU-hours.", "These runs were for 5 cuts of its faces together."]}}